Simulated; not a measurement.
{"formula": "CuSe", "space_group": "P6_3/mmc", "property": "optical response and colour of a metal", "method": {"name": "r²SCAN", "program": "dft", "known_error": "In our tests on 21 metals, its reflectance near 633 nm missed the measured one by 4 percentage points in the median, but by 19 to 28 in copper, TiN and AuAl₂, and in an earlier test by 38 in VN."}, "notes": ["The spectrum is that of independent particles, without local fields or spin–orbit coupling. The free electrons' damping isn't calculated, but taken as 0.1 eV. The transitions between bands are smeared by 0.1 eV, and their lifetimes, which would smooth peaks and dips, are left out.", "A reflectance is a flat surface's at normal incidence, and the colour is that of its mirror reflection in daylight. They and ε are means over polarisations. The film is free-standing and has that mean ε, and the sunlight is AM1.5G. The sphere is far smaller than the wavelength, and a value for a range is a mean over photon energy. The dip is the lowest clear local minimum from 390 to 750 nm, and its place is only rough.", "r²SCAN puts the filled d bands of Cu too high, so any transitions from them begin too low, in a true metal by some tenths of an eV.", "The lowest plasmon is taken as the first energy at which ε₁ rises through zero with an ε₂ under 2, or under 5 if that zero is sharp. The strongest peak of energy loss can lie far higher."], "values": {"unscreened_plasma_energy_of_free_electrons_eV": 3.27, "least_unscreened_plasma_energy_over_polarisations_eV": 1.43, "polarisation_of_plasmon_and_onset": "across c", "lowest_plasmon_eV": 1.6, "interband_onset_eV": null, "width_of_clear_window_above_plasmon_eV": 0.0, "reflectance_percent": {"450 nm": 21, "550 nm": 34, "633 nm": 27, "650 nm": 25}, "permittivity_at_633_nm": {"ε1": 7.2, "ε2": 7.1}, "dip_in_reflectance": {"wavelength_nm": 430, "reflectance_percent": 14}, "interband_ε2": {"0.5 eV": 15, "0.75 eV": 8.4, "1 eV": 4.3, "1.25 eV": 4.4, "1.5 eV": 2.8, "2 eV": 7.8, "3 eV": 2.5, "5 eV": 8.1}, "colour_CIELAB": {"L*": 63, "a*": -13, "b*": 16, "C*": 21}, "sunlight_absorbed_by_an_opaque_piece_percent": 60, "daylight_through_a_10_nm_film_percent": 45, "width_of_hyperbolic_range_eV": 0.24, "absorption_of_a_small_sphere_in_water_um2_per_um3": {"400 to 700 nm": 17, "700 to 1350 nm": 18}, "mean_interband_ε2_from_800_to_2500_nm": 5.9}, "structure": {"cell": {"a": 3.985, "c": 17.351}, "sites": [["Cu", "2c", "1/3", "2/3", 0.25], ["Cu", "4f", "1/3", "2/3", 0.6077], ["Se", "2d", "1/3", "2/3", 0.75], ["Se", "4e", 0, 0, 0.0693]], "relaxed_in": "r²SCAN", "starting_structure": "a calculated one from the Materials Project"}, "ground_state": {"method": "r²SCAN", "program": "dft", "energy_above_hull_meV_per_atom": 22, "magnetic_order": "none"}, "notes_on_the_results": {"notes": ["The free electrons' plasma energy is 3.27 eV (3.9 across c and 1.4 along c). The plasmon is given for light polarised across c, where the crystal conducts best. With the transitions between bands, the lowest plasmon lies at 1.60 eV, where that polarisation's ε₁ rises through zero and ε₂, with the free electrons' part, is 1.6. By axis, the lowest plasmons are: 1.60 eV across c and 2.80 eV (a zero at 0.47 eV is too damped) along c.", "Up to 8 eV, the mean ε₂ of the transitions between bands has local peaks of 10 at 2.2 eV and 8.4 at 5.6 eV. For light polarised across c, the ε₂ of the transitions between bands is already over 1 at 0.3 eV, the lowest energy that is looked at, so no onset is given. It is over 1 at the plasmon, so no clear window, in which it would stay under 1, opens there.", "At 633 nm, by axis, ε is 4.1 + 3.3i across c and 13 + 15i along c. Depending on the polarisation, it reflects 18% across c and 44% along c, a contrast of 26 points.", "Between 0.5 and 5 eV, a small sphere of it in water absorbs with its most prominent peak at 1.37 eV, where its cross-section for each volume is 47 μm² per μm³ and ε is −3.3 + 2.1i for the polarisation that absorbs most. The sphere's plasmon needs ε₁ near −3.5 and a small ε₂.", "From 0.91 eV to 1.15 eV the crystal is hyperbolic: ε₁ is negative for one polarisation and positive for another, and in both larger in size than ε₂. The loss matters least at 1.04 eV, where ε is −12 + 3.7i across c and 11 + 8.2i along c. Its lower end is set by the positive ε₁, and just beyond it ε is 8.4 + 8.5i along c. Its upper end is set by the positive ε₁, and just beyond it ε is 11 + 11i along c.", "The remaining notes are on the crystal's structure and ground state.", "The crystal lies 22 meV per atom above another structure of this formula, one from our own calculations in space group P-3m1."]}, "run_times": {"this_property": ["r²SCAN single point with independent-particle optics (12 atoms, 363 k-points, 69 empty bands): 47 min on 4 vCPUs (AMD EPYC)."]}}